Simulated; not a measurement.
{"material": "amorphous Si₇₅Al₂₅ oxynitride with 49% N", "family": "silicate glasses and oxynitrides", "design": {"base": "Si", "second": "Al", "second_percent": 25, "third": null, "third_percent": 0, "fourth": null, "fourth_percent": 0, "nitrogen": 49}, "nominal_atomic_percent": {"Al": 9.98, "N": 29.45, "O": 30.65, "Si": 29.93}, "method": "One cell of this glass, which learned potentials quenched from the melt and DFT then relaxed. One cell's values scatter about the glass's. Springs kept the hot anions from pairing. So fast a quench leaves more disorder than a real glass has, and the composition may really crystallise or unmix. VASP then calculated the cells in r²SCAN+rVV10 at one k-point, without spin. A learned potential proposes how the ions follow a strain or a field, and directions in which it slides are pinned. That can leave one cell's modulus a fifth too high. The moduli are Voigt's averages, an upper bound. Neighbours are counted within 1.32 times the cation's usual distance to its three nearest anions, and their means are over the cations. The mean bond length averages each kind of bond's median. The formation energy is from the elements' crystals and molecules, with no correction. The electrons' responses are plain r²SCAN's. The spectrum is of independent electrons on a finer mesh, with the empty bands raised by HSE06's shift. Tauc's line is fitted where α is 30,000 to 200,000 per cm, and no gap is given where it ends well below the cells' lowest transitions. The index is at 633 nm, from ε∞ in a finite field, with that spectrum's dispersion.", "check_against_measurements": {"summary": "Against measurements on dense films and bulk glasses of oxides and oxynitrides, this method's mean error, and its root-mean-square error in a change, were: density 1% low and 5% (45 cases); Young's modulus 18% low and 21% (29 cases); index 1% high and 3% (34 cases); dielectric constant κ 3% low and 37% (76 cases); Tauc gap 13% low and 23% (31 cases, and 1 with no value). Over amorphous materials of all sorts, they were 1% high and 2% for 50 bond lengths, and 1% high and 13% for 53 coordination numbers. No formation energy or thermal conductivity was compared.", "properties": {"density": {"bar": "met", "least_change_taken_as_resolved": "12%"}, "Young's modulus": {"bar": "missed, with an error in a change of 21% (23% among films), against a bar of 11% and 64% for predicting no change", "least_change_taken_as_resolved": "26%"}, "refractive index": {"bar": "missed, with an error in a change of 4.1% among films, against a bar of 3.5% and 19% for predicting no change", "least_change_taken_as_resolved": "7%"}, "dielectric constant κ": {"bar": "missed, with an error in a change of 37% (45% among films), against a bar of 15% and 90% for predicting no change", "least_change_taken_as_resolved": "45%"}, "Tauc gap": {"bar": "missed, with an error in a change of 23%, against a bar of 9% and 39% for predicting no change", "least_change_taken_as_resolved": "26%"}, "mean bond length": {"bar": "missed, with an error in a change of 2.7% among films, against a bar of 2% and 22% for predicting no change", "least_change_taken_as_resolved": "4%"}, "mean coordination number": {"bar": "missed, with an error in a change of 13% (15% among films), against a bar of 10% and 69% for predicting no change", "least_change_taken_as_resolved": "17%"}}}, "atoms_in_the_cell": {"Al": 10, "N": 30, "O": 32, "Si": 31}, "density_g_per_cm3": 2.849, "youngs_modulus_gpa": 163.916, "mean_coordination": 4.098, "mean_bond_length_angstrom": 1.73, "formation_energy_ev_per_atom": -2.008, "static_dielectric_constant": 6.959, "refractive_index": 1.794, "tauc_gap_ev": 5.002, "bulk_modulus_gpa": 112.069, "shear_modulus_gpa": 65.241, "electronic_dielectric_constant": 3.151, "hse06_gap_between_levels_at_gamma_ev": 4.28, "failures": [], "structure_from_the_learned_potential": {"cubic_cell_side_angstrom": 10.677, "positions_angstrom": {"Al": [[0.577, 8.856, 4.972], [7.747, 9.557, 8.183], [2.625, 8.997, 2.935], [1.056, 3.791, 4.375], [7.908, 9.103, 0.572], [8.446, 1.816, 6.636], [4.566, 1.655, 2.443], [5.682, 3.507, 6.443], [6.23, 6.345, 10.593], [5.958, 9.584, 3.514]], "N": [[1.977, 9.938, 4.312], [8.2, 1.312, 3.099], [6.561, 8.673, 7.017], [2.78, 1.383, 2.572], [2.876, 7.198, 2.695], [3.848, 9.918, 0.031], [4.868, 7.372, 0.668], [2.434, 5.142, 4.678], [10.65, 1.119, 1.926], [7.426, 9.883, 4.537], [5.563, 5.891, 2.809], [9.792, 3.701, 3.498], [10.426, 7.0, 9.282], [1.1, 4.906, 2.471], [7.909, 5.626, 4.538], [0.997, 8.372, 6.853], [3.127, 1.469, 5.555], [7.326, 10.052, 9.887], [3.82, 7.137, 6.193], [1.594, 3.121, 0.474], [9.841, 4.865, 5.908], [7.504, 2.917, 5.213], [9.192, 3.445, 1.163], [1.631, 0.784, 10.516], [5.711, 3.046, 2.911], [3.815, 4.798, 1.47], [6.546, 4.599, 0.645], [10.074, 9.726, 3.688], [3.869, 3.981, 6.741], [8.47, 4.964, 9.59]], "O": [[1.312, 9.072, 9.432], [6.515, 9.22, 1.743], [8.891, 7.849, 5.615], [3.819, 2.196, 10.342], [9.708, 6.032, 1.152], [6.276, 7.704, 4.56], [1.448, 9.468, 1.512], [5.449, 0.924, 1.135], [3.702, 8.974, 7.754], [1.234, 3.377, 6.26], [9.33, 0.748, 5.608], [7.721, 0.745, 7.826], [9.433, 9.217, 8.126], [5.419, 5.199, 5.37], [5.49, 0.973, 9.082], [7.851, 7.362, 10.652], [9.522, 9.375, 1.06], [0.629, 4.619, 8.424], [0.691, 7.275, 4.14], [8.021, 6.236, 7.293], [9.604, 2.759, 7.521], [5.581, 1.709, 6.401], [7.621, 2.282, 10.082], [5.492, 0.864, 3.934], [2.282, 2.219, 8.219], [4.756, 9.79, 5.482], [1.744, 5.676, 10.634], [2.329, 6.644, 8.363], [6.037, 6.086, 8.904], [0.951, 2.052, 4.229], [4.368, 9.372, 2.63], [6.844, 3.857, 7.674]], "Si": [[2.72, 2.749, 6.725], [1.125, 5.966, 9.184], [8.688, 4.119, 4.745], [4.667, 0.757, 5.538], [6.3, 6.07, 4.261], [3.73, 5.417, 5.779], [1.522, 1.62, 1.376], [7.394, 8.561, 5.533], [10.526, 10.044, 2.098], [4.939, 9.003, 1.063], [7.282, 5.246, 8.341], [2.114, 0.947, 4.194], [8.807, 6.243, 5.905], [2.089, 9.864, 10.587], [7.909, 3.758, 0.036], [2.174, 4.588, 1.079], [9.443, 2.243, 2.374], [1.771, 6.244, 3.551], [6.841, 2.133, 3.787], [4.859, 8.545, 6.673], [8.847, 0.06, 4.241], [0.137, 8.485, 8.38], [2.279, 2.192, 9.828], [7.095, 0.949, 9.352], [4.633, 0.796, 10.428], [9.174, 6.381, 10.295], [4.174, 6.452, 1.936], [10.61, 3.918, 7.157], [10.079, 4.691, 1.995], [5.483, 4.392, 1.926], [2.58, 7.817, 7.263]]}}, "structure_relaxed_by_dft": {"cubic_cell_side_angstrom": 10.651, "positions_angstrom": {"Al": [[0.558, 8.828, 4.953], [7.7, 9.516, 8.195], [2.617, 8.986, 2.922], [1.06, 3.783, 4.355], [7.88, 9.083, 0.58], [8.43, 1.797, 6.621], [4.56, 1.629, 2.427], [5.69, 3.496, 6.419], [6.207, 6.335, 10.553], [5.933, 9.526, 3.545]], "N": [[1.963, 9.905, 4.308], [8.162, 1.293, 3.073], [6.534, 8.634, 7.022], [2.775, 1.358, 2.565], [2.87, 7.189, 2.696], [3.835, 9.899, 0.021], [4.866, 7.37, 0.666], [2.442, 5.119, 4.661], [10.615, 1.11, 1.914], [7.392, 9.892, 4.573], [5.56, 5.874, 2.802], [9.768, 3.679, 3.485], [10.398, 6.982, 9.259], [1.095, 4.899, 2.473], [7.91, 5.62, 4.516], [0.975, 8.353, 6.825], [3.123, 1.454, 5.55], [7.241, 10.027, 9.883], [3.81, 7.123, 6.171], [1.577, 3.121, 0.482], [9.838, 4.859, 5.897], [7.488, 2.912, 5.193], [9.16, 3.436, 1.156], [1.626, 0.784, 10.489], [5.695, 3.028, 2.896], [3.803, 4.798, 1.469], [6.522, 4.59, 0.633], [10.024, 9.671, 3.655], [3.881, 3.963, 6.718], [8.452, 4.955, 9.564]], "O": [[1.3, 9.046, 9.401], [6.522, 9.184, 1.778], [8.879, 7.849, 5.603], [3.808, 2.206, 10.353], [9.673, 6.019, 1.158], [6.268, 7.706, 4.541], [1.447, 9.446, 1.505], [5.452, 0.892, 1.124], [3.674, 8.971, 7.728], [1.243, 3.368, 6.248], [9.329, 0.751, 5.583], [7.704, 0.725, 7.813], [9.383, 9.192, 8.126], [5.429, 5.199, 5.365], [5.449, 1.002, 9.034], [7.824, 7.351, 10.616], [9.511, 9.347, 1.007], [0.638, 4.594, 8.423], [0.67, 7.235, 4.144], [8.017, 6.228, 7.27], [9.585, 2.745, 7.5], [5.591, 1.699, 6.38], [7.589, 2.274, 10.058], [5.47, 0.856, 3.926], [2.298, 2.219, 8.21], [4.752, 9.754, 5.457], [1.746, 5.683, 10.617], [2.321, 6.625, 8.324], [6.019, 6.077, 8.862], [0.954, 2.051, 4.208], [4.357, 9.357, 2.625], [6.844, 3.841, 7.655]], "Si": [[2.729, 2.736, 6.711], [1.124, 5.957, 9.165], [8.679, 4.107, 4.734], [4.665, 0.751, 5.523], [6.3, 6.067, 4.246], [3.735, 5.399, 5.766], [1.514, 1.612, 1.382], [7.378, 8.557, 5.544], [10.488, 10.011, 2.075], [4.952, 9.006, 1.057], [7.272, 5.235, 8.313], [2.107, 0.934, 4.188], [8.807, 6.236, 5.883], [2.08, 9.839, 10.554], [7.887, 3.75, 0.03], [2.166, 4.585, 1.084], [9.403, 2.224, 2.357], [1.772, 6.23, 3.55], [6.815, 2.115, 3.779], [4.843, 8.521, 6.661], [8.823, 0.053, 4.227], [0.123, 8.466, 8.352], [2.268, 2.194, 9.817], [7.052, 0.951, 9.323], [4.614, 0.797, 10.394], [9.147, 6.372, 10.272], [4.171, 6.456, 1.932], [10.594, 3.904, 7.145], [10.052, 4.674, 1.991], [5.464, 4.378, 1.92], [2.561, 7.808, 7.227]]}}, "run_times": ["melt and quench on the learned potential PET-MAD-S 1.6 (with VASP's single points, to correct its pressure), 6 runs (98 to 103 atoms): 5,705 to 6,032 s each on 4 vCPUs (AMD EPYC).", "r²SCAN+rVV10 relaxation in VASP, 6 runs (98 to 103 atoms): 199 to 409 s each on 16 vCPUs (AMD EPYC, Intel Xeon).", "r²SCAN response to a field in VASP, 4 runs (100 to 103 atoms): 661 to 1,029 s each on 16 vCPUs (AMD EPYC).", "r²SCAN+rVV10 force constants in VASP, 4 runs (100 to 103 atoms): 535 to 677 s each on 16 vCPUs (AMD EPYC).", "r²SCAN+rVV10 elastic constants in VASP, 6 runs (98 to 103 atoms): 581 to 805 s each on 16 vCPUs (AMD EPYC).", "HSE06 levels in VASP, 4 runs (100 to 103 atoms): 94 to 115 s each on 16 vCPUs (AMD EPYC, Intel Xeon).", "r²SCAN optical spectrum in VASP, 4 runs (100 to 103 atoms): 348 to 487 s each on 16 vCPUs (AMD EPYC, Intel Xeon)."]}